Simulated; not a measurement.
{"formula": "CuNiS2", "space_group": "Cmc2_1", "property": "orbital make-up of the electronic states", "method": {"name": "r²SCAN, with Löwdin's projections of the states", "program": "our DFT code", "known_error": "In our tests on 61 crystals, our DFT code and VASP agreed within 0.05 eV on a centre and 1 point on a share nine times in ten, but another choice of orbitals often changes a share by 10 to 60% of itself, and typically moves a centre by 0.1 eV, or by 0.3 for an early metal's d and 0.7 for a metal's p."}, "notes": ["Our DFT code projects the states on free atoms' orbitals, made orthogonal by Löwdin's method, and our own script averages over energy, so counts and shares are approximate.", "A shell's centre is the mean energy of the middle 80% of its filled states, over all its element's atoms, and its marks are the means around their 10% and 90% points. Its count includes its share of the bonds, so a formally empty shell has one too.", "Energies are from the Fermi level, and states are counted down to −12 eV, or −17 for S 3p. A shell may have gaps between its marks, so its centre is a mean and needn't be a level. Weight in a distant band can pull a mark far out, and the centre too.", "Densities of states are of both spins, and are converged to about 5%, except beside narrow peaks and in dips. Those at the Fermi level are averaged over about 0.1 eV, so beside a steep edge they take in its tail.", "The rest of the states lies in shells that aren't named, such as most elements' outer s, or in no orbital, as between the atoms. Most metals' empty p shells aren't projected on, so their neighbours' counts and shares take in part of that weight."], "caution": "The crystal's structure or ground state is in some doubt; see the notes after the results.", "values": {"filled_shells": {"Cu 3d": {"electrons_per_atom": 9.6, "centre_eV": -2.44, "lower_mark_eV": -4.3, "upper_mark_eV": -1.2}, "Ni 3d": {"electrons_per_atom": 8.6, "centre_eV": -2.5, "lower_mark_eV": -4.7, "upper_mark_eV": -1.0}, "S 3p": {"electrons_per_atom": 4.7, "centre_eV": -4.14, "lower_mark_eV": -6.3, "upper_mark_eV": -0.9}}, "states_at_the_fermi_level_per_eV_per_atom": 0.14, "mean_states_per_eV_per_atom_in_ranges_from_the_fermi_level": {"−1.5 to 0 eV": 0.79, "−0.3 to 0 eV": 0.32, "0 to 0.3 eV": 0.31, "0 to 1.5 eV": 0.44}, "shares_at_the_fermi_level_percent": {"Ni 3d": 45, "S 3p": 38, "Cu 3d": 11, "the rest": 7}, "states_at_the_fermi_level_per_eV_per_atom_of_its_element": {"Cu 3d": 0.058, "Ni 3d": 0.24, "S 3p": 0.1}}, "structure": {"cell": {"a": 3.335, "b": 13.653, "c": 5.743}, "sites": [["Cu", "4a", 0, 0.0724, 0], ["Ni", "4a", 0, 0.3342, 0.0535], ["S", "4a", 0, 0.0813, 0.3833], ["S", "4a", 0, 0.2055, 0.7923]], "relaxed_in": "r²SCAN", "starting_structure": "a calculated one from the Alexandria database"}, "ground_state": {"method": "r²SCAN", "program": "our DFT code", "energy_above_hull_meV_per_atom": 20, "magnetic_order": "antiferromagnetic"}, "notes_on_the_results": {"notes": ["Within 1.5 eV of the Fermi level the density of states, per eV and atom and averaged over about 0.1 eV, is highest (1.27) at −1.35 eV. It stays above half of that from −2.88 to −0.28 eV, which reaches beyond those 1.5 eV. Within 1.5 eV of the Fermi level it is lowest (0.14) at the Fermi level.", "The remaining notes are on the crystal's structure and ground state.", "DFT often gives a metal weak moments that the real one lacks, so this one's may not be real.", "The ground state's bands, in r²SCAN, touch or overlap only slightly, and that functional can close a real gap."]}, "run_times": {"this_property": ["Our DFT code, r²SCAN single point with density of states (16 atoms, 180 k-points, 1,200-point k-mesh for the density of states, spin-polarised): 3.0 min on 16 vCPUs (AMD EPYC)."]}}